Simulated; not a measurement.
{"formula": "Na2BaHfF8", "space_group": "P2/m", "property": "band gap", "method": {"name": "HSE06, without phonons or spin–orbit coupling, but for the values that name the coupling", "program": "dft"}, "notes": ["The change that spin–orbit coupling makes to the gap is from HSE06 made self-consistent with it."], "values": {"band_gap_eV": 7.2, "gap_type": "direct", "valence_top_at": "Γ", "conduction_bottom_at": "Γ", "least_direct_gap_eV": 7.2, "band_gap_with_spin_orbit_eV": 7.2, "least_direct_gap_with_spin_orbit_eV": 7.2}, "structure": {"cell": {"a": 4.451, "b": 7.736, "c": 5.483, "beta": 90.38}, "sites": [["Na", "2i", 0, 0.2444, 0], ["Ba", "1g", 0.5, 0, 0.5], ["Hf", "1h", 0.5, 0.5, 0.5], ["F", "2m", 0.0285, 0, 0.7586], ["F", "2n", 0.1418, 0.5, 0.7198], ["F", "4o", 0.366, 0.3049, 0.2807]], "relaxed_in": "r²SCAN", "starting_structure": "a calculated one from the Alexandria database"}, "ground_state": {"method": "r²SCAN", "program": "dft", "energy_above_hull_meV_per_atom": 107, "band_gap_eV": 5.84, "band_gap_with_spin_orbit_eV": 5.83, "magnetic_order": "none"}, "notes_on_the_results": {"on_the_method": {"known_error": "In our tests on 19 halides to which it gave over 6 eV, HSE06 was 2 eV narrower than the measured gap on average."}}, "run_times": {"this_property": ["HSE06 single point with band energies (12 atoms, 45 k-points, bands at 9 k-points): 16 s on 16 vCPUs (Intel Xeon).", "HSE06 single point (12 atoms, 24 k-points): 9 s on 16 vCPUs (Intel Xeon).", "HSE06+SOC single point (12 atoms, 24 k-points): 56 s on 16 vCPUs (Intel Xeon).", "Together these used 22 vCPU-minutes."]}}